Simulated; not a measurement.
{"formula": "SnSbO4", "space_group": "I4_1md", "property": "orbital make-up of the electronic states", "method": {"name": "r²SCAN, with Löwdin's projections of the states", "program": "our DFT code", "known_error": "In our tests on 61 crystals, our DFT code and VASP agreed within 0.05 eV on a centre and 1 point on a share nine times in ten, but another choice of orbitals often changes a share by 10 to 60% of itself, and typically moves a centre by 0.1 eV, or by 0.3 for an early metal's d and 0.7 for a metal's p."}, "notes": ["Our DFT code projects the states on free atoms' orbitals, made orthogonal by Löwdin's method, and our own script averages over energy, so counts and shares are approximate.", "A shell's centre is the mean energy of the middle 80% of its filled states, over all its element's atoms, and its marks are the means around their 10% and 90% points. Its count includes its share of the bonds, so a formally empty shell has one too.", "What a shell has below the lowest energy that is counted, as in the 2s bands of N, O and F, is left out, so its count can be short.", "Energies are from the Fermi level, and states are counted down to −12 eV, or −17 for Sn 5s and Sb 5s. A shell may have gaps between its marks, so its centre is a mean and needn't be a level. Weight in a distant band can pull a mark far out, and the centre too.", "Densities of states are of both spins, and are converged to about 5%, except beside narrow peaks and in dips. Those at the Fermi level are averaged over about 0.1 eV, so beside a steep edge they take in its tail.", "The rest of the states lies in shells that aren't named, such as most elements' outer s, or in no orbital, as between the atoms.", "These states are calculated without spin–orbit coupling, which would split Sb 5p and Sn 5p."], "caution": "The crystal's structure or ground state is in some doubt; see the notes after the results.", "values": {"filled_shells": {"Sn 5s": {"electrons_per_atom": 0.7, "centre_eV": -9.43, "lower_mark_eV": -11.1, "upper_mark_eV": -4.6}, "Sn 5p": {"electrons_per_atom": 0.9, "centre_eV": -7.01, "lower_mark_eV": -8.7, "upper_mark_eV": -5.2}, "Sb 5s": {"electrons_per_atom": 1.2, "centre_eV": -8.72, "lower_mark_eV": -12.0, "upper_mark_eV": -0.5}, "Sb 5p": {"electrons_per_atom": 1.2, "centre_eV": -7.39, "lower_mark_eV": -9.0, "upper_mark_eV": -5.4}, "O 2p": {"electrons_per_atom": 5.0, "centre_eV": -5.71, "lower_mark_eV": -9.1, "upper_mark_eV": -4.0}}, "states_at_the_fermi_level_per_eV_per_atom": 0.1, "mean_states_per_eV_per_atom_in_ranges_from_the_fermi_level": {"−1.5 to 0 eV": 0.092, "−0.3 to 0 eV": 0.12, "0 to 0.3 eV": 0.16, "0 to 1.5 eV": 0.14}, "shares_at_the_fermi_level_percent": {"O 2p": 46, "Sb 5s": 36, "Sn 5s": 4, "Sb 5p": 3, "Sn 5p": 2, "the rest": 10}, "states_at_the_fermi_level_per_eV_per_atom_of_its_element": {"Sn 5s": 0.026, "Sn 5p": 0.011, "Sb 5s": 0.21, "Sb 5p": 0.016, "O 2p": 0.069}}, "structure": {"cell": {"a": 6.863, "c": 6.545}, "sites": [["Sn", "4a", 0, 0, 0], ["Sb", "4a", 0, 0, 0.4996], ["O", "8b", 0, 0.1925, 0.2472], ["O", "8b", 0, 0.1949, 0.753]], "relaxed_in": "r²SCAN", "starting_structure": "a calculated one from the Alexandria database"}, "ground_state": {"method": "r²SCAN", "program": "our DFT code", "energy_above_hull_meV_per_atom": 154, "magnetic_order": "none"}, "notes_on_the_results": {"notes": ["Within 1.5 eV of the Fermi level the density of states, per eV and atom and averaged over about 0.1 eV, is highest (0.45) at +0.45 eV. It stays above half of that from +0.23 to +0.58 eV. Within 1.5 eV of the Fermi level it is lowest (0.006) at +0.75 eV.", "The remaining notes are on the crystal's structure and ground state.", "By the formula's charges, its Sb has a partly filled s shell, so in the real crystal those ions may split into two valences and open a gap. In our tests BaBiO₃, SrBiO₃ and BiO₂ were metals with one Bi site, but had gaps in lower forms with two."]}, "run_times": {"this_property": ["Our DFT code, r²SCAN single point with density of states (12 atoms, 8×8×8 k-mesh, 14×14×14 k-mesh for the density of states): 18 s on 16 vCPUs (AMD EPYC)."]}}